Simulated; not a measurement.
{"formula": "Ba", "space_group": "Im-3m", "property": "relaxed structure and ground state", "method": {"name": "r²SCAN+D3", "program": "dft", "in_general": "The crystal is relaxed with density functional theory in a plane-wave PAW code, using r²SCAN+D3, with spin. That is r²SCAN, a meta-GGA functional, with the D3(BJ) correction for dispersion forces. DFT starts from a learned potential's guess (PET-MAD or PET-OMat) where that lies near the starting structure, and from the starting structure too where the guess goes far. A few collinear magnetic orders are tried wherever a moment survives, and the relaxation keeps the starting symmetry unless such an order lowers it. All this is at 0 K, for perfectly ordered crystals, without zero-point energy, spin–orbit coupling or a Hubbard U. D3 adds an attraction between pairs of atoms, whose strength goes by their elements and their numbers of neighbours. It is used with Becke–Johnson damping and without its three-body term. D4 has one, but its pair terms differ too, since they depend on charges and have other fitted numbers. In the binding between layers, chains or molecules, that difference outweighed the triples in about half of 38 crystals that we compared. For some elements the pairs' strength can change abruptly with the number of neighbours, which put steps of up to 75 meV per atom in the energies of their measured crystals as we scaled the cells. Such steps turned up with Cr, Mn, Fe, Co, Ni, Ge, Mo, Tc, Ru, Pd, In, Sn, W, Re, Tl and Pb, though seldom with some of them."}, "values": {"volume_Å3_per_atom": 63.2, "density_g_per_cm3": 3.61, "formation_energy_eV_per_atom": 0.0, "band_gap_eV": 0.0, "magnetic_order": "none"}, "structure": {"cell": {"a": 5.019}, "sites": [["Ba", "2a", 0, 0, 0]], "relaxed_in": "r²SCAN+D3", "starting_structure": "a measured one from the Crystallography Open Database", "before_relaxation": {"space_group": "Im-3m", "cell": {"a": 5.025}, "sites": [["Ba", "2a", 0, 0, 0]]}}, "measured": ["Measured at 300 K: a = 5.025 Å (Wyckoff, Crystal Structures, volume 1, 1963; COD 9008529). The relaxed volume is 0.4% smaller."], "notes_on_the_results": {"notes": ["Relaxed Ba: space group Im-3m, 1 atom in the primitive cell, 63.20 Å³ per atom, 3.61 g/cm³", "Neighbours: Ba has 14 Ba (8 at 4.35 and 6 at 5.02 Å).", "Formation energy: 0.000 eV per atom, from bcc Ba (space group Im-3m).", "Magnetism: no moments survive from a start with parallel spins.", "Band gap (r²SCAN+D3): none, so it is a metal. The density of states at the Fermi level, averaged over about 0.1 eV, is 1.14 per eV per atom."]}, "run_times": {"this_calculation": ["r²SCAN+D3 single point (1 atom, 6×6×6 k-mesh, spin-polarised): 2 s on 4 vCPUs (AMD EPYC).", "r²SCAN+D3 relaxation, 2 runs (1 atom): 4 s (15×15×15 k-mesh, 2 steps) and 6 s (12×12×12 k-mesh, 4 steps) on 4 vCPUs (AMD EPYC).", "r²SCAN+D3 single point with band energies (1 atom, 9×9×9 k-mesh, bands at 132 k-points): 2 s on 4 vCPUs (AMD EPYC).", "s-dftd3, D3 dispersion energies at several volumes (1 atom): 2 s on 4 vCPUs (AMD EPYC).", "Together these used 64 vCPU-seconds."]}}